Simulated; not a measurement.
{"formula": "GeO2", "space_group": "C2", "property": "Seebeck coefficient against doping and temperature", "of": {"carriers": "electrons"}, "method": {"name": "Boltzmann equation at a constant relaxation time, on HSE06's bands with spin–orbit coupling, as our own script fitted them to its levels and r²SCAN's", "program": "The DFT code and BoltzTraP2 26.3.1", "known_error": "In our only tests with gaps over 1 eV in r²SCAN, on three oxides and TiCoSb, whose gaps reach 2.2 eV, it fell short of all 14 measured coefficients, typically by a third. Our checks add no k-points between the lines that a note describes, so a value can occasionally be off by several times what they show, above all where many bands cross near an edge, as in a supercell."}, "notes": ["Each mass is that of one parabolic band with as many electrons and the same conductivity or Seebeck coefficient.", "The values without an axis are for grains of all orientations side by side. In so low a symmetry the axes are the conductivity's principal ones, which are found anew at each doping and temperature.", "While one sign of carrier conducts, the coefficient depends on how the relaxation time changes with energy, and not on its length. The second set of values has scattering in proportion to the density of states, which in doped crystals missed measurements by more, nearly always falling short, and sometimes had the wrong sign.", "The highest power factor is sought among the dopings of 10¹⁷ to 10²¹ per cm³ that give the coefficient the carriers' own sign, and leave the Fermi level within 0.5 eV of the gap.", "Doping only moves the Fermi level in the static crystal's bands, which is crude at 10²¹ per cm³. Phonon drag and polarons are left out, and whether the crystal can be so doped or so heated isn't calculated.", "The remaining notes are on the crystal's structure and ground state.", "The gap in r²SCAN is typically 20 to 30% too narrow, by our tests."], "caution": "Some of these results are doubtful; see the notes after them.", "structure": {"cell": {"a": 5.175, "b": 8.785, "c": 8.563, "beta": 93.3}, "sites": [["Ge", "4c", 0.042, 0, 0.1875], ["Ge", "4c", 0.0474, 0.6654, 0.3148], ["O", "2a", 0, 0.0759, 0], ["O", "2b", 0, 0.7378, 0.5], ["O", "4c", 0.0485, 0.809, 0.8172], ["O", "4c", 0.1283, 0.1138, 0.6871], ["O", "4c", 0.1356, 0.505, 0.7393]], "relaxed_in": "r²SCAN", "starting_structure": "a calculated one from the Alexandria database"}, "values": {"net_doping_per_cm3": [1e+18, 1e+19, 1e+20, 1e+21], "seebeck_coefficient_microvolt_per_K": {"300 K": [-398, -208, -66, null], "600 K": [-489, -293, -120, null], "900 K": [-542, -345, -162, null]}, "seebeck_coefficient_with_scattering_by_density_of_states_microvolt_per_K": {"300 K": [-354, -168, -43, null], "600 K": [-442, -248, -85, null], "900 K": [-493, -297, -120, null]}, "seebeck_coefficient_by_axis_microvolt_per_K": {"best conducting": {"300 K": [-398, -208, -66, null], "600 K": [-489, -293, -121, null], "900 K": [-542, -346, -162, null]}, "second": {"300 K": [-398, -208, -66, null], "600 K": [-488, -293, -120, null], "900 K": [-542, -345, -162, null]}, "third": {"300 K": [-398, -208, -66, null], "600 K": [-488, -293, -120, null], "900 K": [-542, -345, -162, null]}}, "conductivity_over_relaxation_time_1e18_per_ohm_m_s": {"300 K": [0.058, 0.58, 5.6, null], "600 K": [0.057, 0.56, 5.5, null], "900 K": [0.055, 0.55, 5.4, null]}, "conductivity_over_relaxation_time_by_axis_1e18_per_ohm_m_s": {"best conducting": {"300 K": [0.063, 0.62, 6.0, null], "600 K": [0.061, 0.61, 5.9, null], "900 K": [0.059, 0.59, 5.8, null]}, "second": {"300 K": [0.056, 0.56, 5.4, null], "600 K": [0.055, 0.54, 5.3, null], "900 K": [0.053, 0.53, 5.2, null]}, "third": {"300 K": [0.056, 0.56, 5.3, null], "600 K": [0.054, 0.54, 5.2, null], "900 K": [0.053, 0.53, 5.1, null]}}, "fermi_level_above_the_conduction_band_bottom_eV": {"300 K": [-0.05, 0.02, 0.16, null], "600 K": [-0.16, -0.04, 0.14, null], "900 K": [-0.29, -0.11, 0.12, null]}, "conductivity_mass_in_electron_masses": {"300 K": [0.48, 0.49, 0.51, null], "600 K": [0.5, 0.5, 0.52, null], "900 K": [0.51, 0.51, 0.53, null]}, "seebeck_mass_in_electron_masses": {"300 K": [0.48, 0.48, 0.49, null], "600 K": [0.48, 0.48, 0.49, null], "900 K": [0.49, 0.49, 0.49, null]}, "highest_power_factor_over_relaxation_time_1e10_W_per_m_K2_s": {"300 K": 2.9, "600 K": 8.0, "900 K": 14}, "doping_at_that_power_factor_per_cm3": {"300 K": 3e+19, "600 K": 8e+19, "900 K": 1e+20}, "seebeck_coefficient_at_that_power_factor_microvolt_per_K": {"300 K": -131, "600 K": -133, "900 K": -136}, "gap_of_these_bands_eV": 5.62}, "ground_state": {"method": "r²SCAN", "program": "dft", "energy_above_hull_meV_per_atom": 82, "magnetic_order": "none"}, "notes_on_the_results": {"notes": ["The bands are r²SCAN's, corrected by a fit to HSE06's own levels at 42 k-points. Near the edges the fit misses a point that is left out of it by about 4 meV, on average.", "The bands have a gap of 5.62 eV, against a gap of 4.39 eV in r²SCAN with spin–orbit coupling.", "Within 0.3 eV of their bottom, the conduction bands have minima at Γ (one valley).", "The sums count the calculated bands' states within 1.2 eV of the band edges, with BoltzTraP2's limit on the Fermi function's argument (fd._FD_XMAX) set to 60. For the second set, our script finds the mean squared velocity at each energy in bins of 0.005 meV, on up to eight randomly shifted k-meshes.", "BoltzTraP2 interpolated the bands from 1,234 k-points that symmetry leaves distinct, and misses further points near the edges by about 1 meV. The crystal's lattice planes lie up to 8.5 Å apart, so each k-point near a band edge was put on a line of 16 across the zone, at right angles to those planes. As a check, the sums were repeated with lines of half as many, and with a Fourier series that is smoother from one line to the next, each time with other random shifts. That changes the given tables of Seebeck coefficients and conductivities by 4% or less, with a coefficient's size taken as at least 86 μV/K and at most 500.", "A null Seebeck coefficient at one doping is where the Fermi level would lie over 0.5 eV beyond the gap, which wasn't calculated.", "The remaining notes are on the crystal's structure and ground state.", "The crystal lies 82 meV per atom above another structure of this formula, one from the Materials Project in space group P4_2/mnm."]}, "run_times": {"this_property": ["r²SCAN+SOC single point with band energies, 4 runs (12 atoms, 48 k-points): from 11 s (bands at 11 k-points) to 42 s (bands at 116 k-points) on 16 vCPUs (Intel Xeon), summing to 1.8 min.", "Gaussian-process model of a hybrid's correction to the bands, 3 runs: 1 to 2 s each on 4 vCPUs (AMD EPYC), summing to 5 s.", "HSE06+SOC single point with band energies, 2 runs (12 atoms, 24 k-points, light settings): 2.5 min (bands at 13 k-points) and 3.7 min (bands at 18 k-points) on 16 vCPUs (Intel Xeon).", "r²SCAN+SOC single point with band energies, 8 runs (12 atoms, 48 k-points): from 46 s (bands at 134 k-points) to 88 s (bands at 133 k-points) on 16 vCPUs (Intel Xeon), summing to 9.5 min.", "BoltzTraP2, band interpolation and Boltzmann transport, 3 runs (12 atoms, 26 bands): from 64 s (623 irreducible k-points) to 83 s (1,234 irreducible k-points) on 4 vCPUs (AMD EPYC), summing to 3.8 min.", "BoltzTraP2, band interpolation and search for valleys (12 atoms, 26 bands, 171 irreducible k-points): 4 s on 4 vCPUs (AMD EPYC).", "Together these used 4.9 vCPU-hours."]}}